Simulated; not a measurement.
{"formula": "Na3La2UTe6", "space_group": "C2/m", "property": "Bader charges", "method": {"name": "r²SCAN+rVV10, with Bader's analysis of the density", "program": "our DFT code", "known_error": "In our tests on over 100 crystals, our DFT code's and VASP's mean charges of an element differed by 0.01 e in the median, and by about 0.3 e at most, in perchlorates, where our DFT code's match a calculation with all the electrons."}, "notes": ["A Bader charge is not an oxidation state: in a salt it's usually smaller, and in an alloy it also counts how the atoms share the space.", "Our own script averages the atoms' charges, and gives any maximum of the density on a bond between two like atoms of a non-metal or metalloid to those atoms.", "The values leave out spin–orbit coupling.", "The remaining notes are on the crystal's structure and ground state.", "A partly filled 5f shell has several states in r²SCAN, and a calculation can end in one that is up to 0.1 eV per atom above the lowest, with another gap and another ranking of the magnetic orders.", "The ground state's moments on uranium are the spins alone, without the orbital moments that spin–orbit coupling brings. The real moments on uranium, and their order, may be quite different, or they may vanish.", "With moments on an open 5f shell, the gap in r²SCAN+rVV10 was typically one to two thirds of HSE06's in our tests, both without spin–orbit coupling, which may narrow them.", "With spin–orbit coupling a gap in r²SCAN+rVV10 is usually too narrow, so it needn't be nearer the real one than the gap without.", "r²SCAN+rVV10 can choose the wrong magnetic order, or give one to a crystal that really has none."], "caution": "The crystal's structure or ground state is in some doubt; see the notes after the results.", "structure": {"cell": {"a": 19.87, "b": 4.589, "c": 9.106, "beta": 102.61}, "sites": [["Na", "2a", 0, 0, 0], ["Na", "4i", 0.3326, 0, 0.667], ["La", "4i", 0.3339, 0, 0.1679], ["U", "2c", 0, 0, 0.5], ["Te", "4i", 0.1642, 0, 0.583], ["Te", "4i", 0.1675, 0, 0.0814], ["Te", "4i", 0.5, 0, 0.2567]], "relaxed_in": "r²SCAN+rVV10", "starting_structure": "a calculated one from the Alexandria database"}, "values": {"mean_charges_e": {"Na": 0.86, "La": 1.74, "U": 1.72, "Te": -1.3}, "mean_basin_volumes_Å3": {"Na": 10.3, "La": 23.5, "U": 24.6, "Te": 50.4}}, "ground_state": {"method": "r²SCAN+rVV10", "program": "our DFT code", "energy_above_hull_meV_per_atom": 1, "magnetic_order": "antiferromagnetic"}, "notes_on_the_results": {"notes": ["The remaining notes are on the crystal's structure and ground state.", "The ground state's band edges weren't searched for again with spin–orbit coupling, so its gap with that may be too wide."]}, "run_times": {"this_property": ["Our DFT code, r²SCAN+rVV10 single point with Bader charges, with its SCF unconverged (24 atoms, 48 k-points, spin-polarised): 15 min on 16 vCPUs (Intel Xeon).", "Our DFT code, r²SCAN+rVV10 single point with Bader charges (24 atoms, 48 k-points, spin-polarised): 21 min on 32 vCPUs (Intel Xeon).", "Together these used 15 vCPU-hours."]}}